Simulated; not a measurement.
{"formula": "HgSe", "space_group": "F-43m", "property": "the elastic constants, and the bulk, shear and Young's moduli", "method": {"name": "small strains, starting from the crystal as relaxed in vdW-DF2", "program": "VASP 6.6.1", "run_in": "vdW-DF2", "as_run": ["VASP strained the relaxed crystal, in vdW-DF2."], "in_general": "The cell is strained slightly along each independent direction, its atoms are relaxed, and the elastic constants are read from the stresses, in the ground state's own method and magnetic order. The moduli are Hill's means for a dense polycrystal at 0 K. They say how a perfect crystal gives at first, and nothing of when it yields or breaks. Our DFT code, VASP or ABINIT gives the forces and stresses, and our own scripts fit the constants to them. Outside our DFT code they also relax the atoms, and they correct VASP's stress for its cutoff."}, "notes": ["VASP strained the relaxed crystal, in vdW-DF2."], "caution": "Some of these results are doubtful; see the notes after them.", "values": {"bulk_modulus_in_GPa": 33, "shear_modulus_in_GPa": 10, "Young's_modulus_in_GPa": 27}, "structure": {"cell": {"a": 6.485}, "sites": [["Hg", "4a", 0, 0, 0], ["Se", "4c", 0.25, 0.25, 0.25]], "relaxed_in": "vdW-DF2", "starting_structure": "a measured one from the Crystallography Open Database"}, "notes_on_the_results": {"notes": ["Elastic constants in GPa (atoms relaxed under strains of about 2%): C₁₁ = 39.2, C₁₂ = 29.5, C₄₄ = 15.4.", "A polycrystal, by Hill's mean: bulk modulus 32.7 GPa, shear modulus 9.8 GPa, Young's modulus 26.6 GPa, Poisson's ratio 0.36. The crystal is so anisotropic that the mean is only a rough guide, since Reuss's and Voigt's bounds put the shear modulus between 8.3 and 11.2 GPa."]}, "run_times": {"this_calculation": ["The learned potential PET-OMat, finite-difference Hessian to precondition DFT's relaxation, 2 runs (2 atoms): 11 s each on 4 vCPUs (AMD EPYC).", "VASP, vdW-DF2 relaxation in a fixed cell for the elastic constants, 2 runs (2 atoms, 18×18×18 k-mesh, 3 steps): 4.8 to 7.6 min each on 16 vCPUs.", "Together these used 3.3 vCPU-hours."]}}